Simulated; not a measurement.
{"subject": "A step of wet etching: the Zr–O bond of Zr(OH)₂F–OZr(OH)₃, attacked in water by HF₂⁻, with 3 further water molecules", "context": "The cluster is a free molecule that stands for one site of ZrO₂, with no lattice to hold it. A metal starts with at most four neighbours here, fewer than it has in many solids, and so may react far more easily than its film. Its levels include its uptake of water, which is taken to be fast, so they aren't like for like with a nonmetal's. It can take up only the case's own few waters, which it shares with any second metal, so it may still have too few. The etchant is met in buffered and dilute HF. Clusters and etchants are crossed systematically, so this needn't be a workable etch, and one step's rate isn't a film's etch rate.", "cluster_smiles": "[OH][Zr]([OH])([OH])[O:2][Zr:1]([OH])([OH])[F]", "etchant_smiles": "[F-:3].F", "numbered_atoms": "1 is the centre, 2 leaves it, and 3 or an atom like it attacks. Protons on N, O, S and halogens are free to move, so the names are of the starting forms.", "total_charge": -1, "method": {"search": "A learned potential (OrbMol-v2), with a correction for the solvent that we fitted to DFT, searched at random for the complexes, intermediates and saddles, with protons passing directly or by way of the other molecules. It kept only paths on which the named etchant breaks the named bond, though a water may bind the centre too, and which leave the cluster's other bonds whole. So an attack by another of the molecules, on another bond or on a capping group may be faster. It also left out structures with a further bridge to a metal, which can be much lower. Most of that search ran on a quicker network that we taught to copy the potential, which then refined the lowest. A second search tried more of the waters on each metal, and other ways of sharing them and their protons, at the minima and saddles of the likelier paths, and a third did so again at those that then seemed to decide the barrier. DFT converged those that seemed clearly lower, and ωB97M-V chose among them. B3LYP-D4 binds each of a metal's ligands about 10 kJ/mol more weakly than ωB97M-V. That, and its liking for H₃O⁺, were then allowed for in choosing those forms, the paths and the side wells. All structures are closed shells, so no path by way of radicals, or of the solid's own electrons and holes, was searched.", "structures_and_vibrations": "B3LYP-D4 in PySCF, in a C-PCM continuum of water with SMD's radii (but at least 2 Å for metals), then converged the lowest candidates, followed each saddle downhill to both its ends by relaxations in short steps, and gave the vibrations, by differences of its forces. Its basis is def2-SVP on H to F, and def2-TZVP on heavier atoms without the main groups' f functions, with diffuse functions on N, chalcogens and halogens. Every structure, vibration and energy here is from DFT or beyond. ", "energies": "Final energies are single points by PySCF, in the def2-TZVPD basis with density fitting, in SMD's continuum of water at 25 °C, with SMD18's radii for Br and I and at least 2 Å for each metal. Elements past Kr have def2's scalar-relativistic core potentials, and there is no other relativity, no spin–orbit coupling and no counterpoise correction. The second continuum is C-PCM, with 1.2 times the van der Waals radii (1.32 Å for H, and at least 2.4 Å for metals) and no surface tensions. The values in a vacuum are on the same structures. There most ions with two or more negative charges don't bind their last electrons, which only the basis holds in. CCSD(T) is a composite estimate of its basis limit in a vacuum, with ωB97M-V's solvation energy added: Hartree–Fock in quadruple zeta, MP2's correlation extrapolated from triple and quadruple zeta (both by PySCF), and Psi4's DLPNO-CCSD(T) less its local MP2 in triple zeta, with its normal cut-offs, but for a tight one on pairs and looser ones on triples. The bases are jun-cc-pV(n+d)Z for H, B to F and Al to Cl, cc-pwCVnZ for the d block, and aug-cc-pwCVnZ less its highest diffuse shell for the heavier p block, with core potentials from Cu on. The d block's outer cores and the heavier p block's d shells are correlated, and other cores are frozen. On 14 small reactions of ours, the local approximation was 0.014 eV (0.6% of their mean size) from canonical CCSD(T) on average, and at most 0.04 eV (3%), and bound every complex a little too weakly.", "charges_and_bond_orders": "Charges, Wiberg's bond orders (both in intrinsic atomic orbitals) and frontier levels are ωB97M-V's in SMD. Atoms are numbered by their lines in that point's own structure, and angles are in degrees.", "free_energies": "A free energy adds to each method's energy the zero-point and thermal terms of a rigid rotor and harmonic oscillator, with Grimme's free-rotor entropy for soft modes, at 1 mol/L. Each state is the lowest arrangement that was found for it, with no symmetry number or entropy of conformers, so values are for one bond. Changes of conformer and of hydrogen bonds, the moves of protons away from an intermediate's centre or within the reactants' and products' complexes, and a metal's uptake of water are all taken to be fast.", "barriers_and_rates": "The barrier is the largest rise in free energy along the path, from the separate reactants, their complex, or any intermediate that is reached before that rise's top. B3LYP-D4, with estimated thermal terms, judges which minima off the path are so reached. But where such a minimum seemed deep enough to raise the barrier, and its way in lay within about 30 kJ/mol of that top, ωB97M-V at 25 °C settles it for all methods. Every method's barrier is along the path that is lowest by ωB97M-V, which needn't be its own lowest. Rates are Eyring's, with no tunnelling or recrossing. The continuum is that of pure water at 25 °C at every temperature, which is a rough stand-in for a hot or concentrated bath, and its own entropy is counted in the energy. Bringing molecules together costs a gas's entropy here, so a barrier from the separate reactants probably grows too fast with temperature, by roughly 15 kJ/mol in 100 K, and these rates give no reliable activation energy."}, "known_errors": "These calculations missed their check against measurements, in every method. On 31 measured rates of molecules in water, ωB97M-V's barriers are 13 kJ/mol (17%) off on average, which is over a hundredfold in rate. It orders 49 of 53 clearly different pairs of molecules' rates rightly, but its differences are about as far off as the measured ones are large. Against 19 etch rates of Si, Ge and their compounds, each taken as one site's barrier, it's 27 kJ/mol (30%) off, and orders only 16 of 21 clear pairs rightly, so it doesn't predict selectivities. Its 22 activation energies are 30 kJ/mol (51%) too low on average. No molecule tested an oxidation, fluoride's attack on Si, or any bond of Si or Ge but Si–O, and nothing tested HfO₂, ZrO₂, a low-k film or any III–V compound but AlN. For metals, ωB97M-V's barriers are 15 kJ/mol (29%) too low on average for eight exchanges on dissolved Al and Ga. Against nine etch rates of metals' oxides they are 44 (54%) too low, and order only 8 of 14 clear pairs rightly. In our own tests, three new searches in place of the one, with an earlier and less thorough way of following them up, moved 102 barriers by 4 kJ/mol (6%) on average, 13 of them by over 10, and by at most 26. Converging and vibrating the structures again in a triple-zeta basis on every atom moved 21 smaller cases' barriers by 1.2 kJ/mol (1.4%) on average, and by at most 4. The forces leave out the grid's response. Adding it, on a finer grid, moved 34 structures' free energies by 0.3 kJ/mol on average (0.4% of a typical barrier), and by at most 3.", "separate_reactants": {"about": "The zero of every level is the cluster alone at 1 mol/L, and the etchant together with its waters at 1 mol/L, each in the continuum. Its metal has taken up no more water there, so the other levels include any that it then binds. The etchant's waters are arranged as in a further search, for forms with fewer hydrogen bonds, whose softer vibrations lower the free energy. ", "cluster": {"centre": "Zr6", "centre's_charge": 1.89, "centre's_neighbours": [{"atoms": "Zr6–O5", "group": "O(Zr), which leaves", "length_ang": 1.962, "bond_order": 0.92, "charge": -0.83, "hydrogen_bonds_accepted": 0}, {"atoms": "Zr6–O7", "group": "OH", "length_ang": 1.972, "bond_order": 0.91, "charge": -0.87, "hydrogen_bonds_accepted": 0, "angle_from_the_leaving_atom": 101}, {"atoms": "Zr6–O8", "group": "OH", "length_ang": 1.987, "bond_order": 0.87, "charge": -0.87, "hydrogen_bonds_accepted": 0, "angle_from_the_leaving_atom": 110}, {"atoms": "Zr6–F9", "group": "F", "length_ang": 1.979, "bond_order": 0.69, "charge": -0.58, "hydrogen_bonds_accepted": 0, "angle_from_the_leaving_atom": 112}], "highest_filled_eV": -11.0, "lowest_empty_eV": 0.505, "imaginary_modes_counted_as_real_per_cm": ["44i"]}, "etchant_with_its_waters": {"molecules": "HF₂⁻ + 3 H₂O", "highest_filled_eV": -11.33, "imaginary_modes_counted_as_real_per_cm": ["52i"]}}, "mechanism": "binding first: the metal takes a new group, beside its waters or in place of one, and the bond breaks afterwards", "lowest_path_found": [{"point": "the reactants' complex", "molecules": "Zr₂H₁₂O₉F⁺ + 2 F⁻", "free_energy_at_25_C_kJ_per_mol": {"ωB97M-V": -54.0, "PBE0-D3(BJ)": -37.1, "r²SCAN-D4": -59.1, "LC-ωPBE-D3(BJ)": -50.0, "ωB97M-V in C-PCM": -83.7}, "energy_without_thermal_terms_by_ωB97M-V_kJ_per_mol": -153.1, "centre": "Zr6", "centre's_charge": 1.84, "centre's_neighbours": [{"atoms": "Zr6–O5", "group": "OH(Zr), which leaves", "length_ang": 2.099, "bond_order": 0.57, "charge": -0.81, "hydrogen_bonds_accepted": 0}, {"atoms": "Zr6–O7", "group": "OH", "length_ang": 1.98, "bond_order": 0.94, "charge": -0.83, "hydrogen_bonds_accepted": 0, "angle_from_the_leaving_atom": 131}, {"atoms": "Zr6–O8", "group": "OH₂", "length_ang": 2.225, "bond_order": 0.39, "charge": -0.76, "hydrogen_bonds_accepted": 0, "angle_from_the_leaving_atom": 80}, {"atoms": "Zr6–F9", "group": "F", "length_ang": 2.033, "bond_order": 0.58, "charge": -0.59, "hydrogen_bonds_accepted": 1, "angle_from_the_leaving_atom": 85}, {"atoms": "Zr6–O13", "group": "OH", "length_ang": 1.956, "bond_order": 0.98, "charge": -0.86, "hydrogen_bonds_accepted": 0, "angle_from_the_leaving_atom": 120}]}, {"point": "saddle 1", "what": "Between the two ends of its descents, Zr6–F10 forms.", "unstable_mode_per_cm": "120i", "that_mode_mostly_changes": ["Zr6–F10"], "free_energy_at_25_C_kJ_per_mol": {"ωB97M-V": -41.7, "PBE0-D3(BJ)": -20.1, "r²SCAN-D4": -46.5, "LC-ωPBE-D3(BJ)": -35.1, "ωB97M-V in C-PCM": -80.0}, "energy_without_thermal_terms_by_ωB97M-V_kJ_per_mol": -139.7, "centre": "Zr6", "centre's_charge": 1.83, "centre's_neighbours": [{"atoms": "Zr6–O5", "group": "OH(Zr), which leaves", "length_ang": 2.124, "bond_order": 0.54, "charge": -0.82, "hydrogen_bonds_accepted": 0}, {"atoms": "Zr6–O7", "group": "OH", "length_ang": 1.964, "bond_order": 0.97, "charge": -0.81, "hydrogen_bonds_accepted": 0, "angle_from_the_leaving_atom": 115}, {"atoms": "Zr6–O8", "group": "OH₂", "length_ang": 2.204, "bond_order": 0.41, "charge": -0.75, "hydrogen_bonds_accepted": 0, "angle_from_the_leaving_atom": 80}, {"atoms": "Zr6–F9", "group": "F", "length_ang": 2.026, "bond_order": 0.6, "charge": -0.59, "hydrogen_bonds_accepted": 1, "angle_from_the_leaving_atom": 84}, {"atoms": "Zr6–F10", "group": "F", "length_ang": 2.994, "bond_order": 0.07, "charge": -0.7, "hydrogen_bonds_accepted": 3, "angle_from_the_leaving_atom": 81}, {"atoms": "Zr6–O13", "group": "OH", "length_ang": 1.992, "bond_order": 0.89, "charge": -0.87, "hydrogen_bonds_accepted": 0, "angle_from_the_leaving_atom": 141}]}, {"point": "intermediate 1", "what": "an intermediate with the bond whole, and a new group other than water on the metal", "molecules": "Zr₂H₁₂O₉F₂ + F⁻", "free_energy_at_25_C_kJ_per_mol": {"ωB97M-V": -118.6, "PBE0-D3(BJ)": -87.0, "r²SCAN-D4": -115.5, "LC-ωPBE-D3(BJ)": -109.4, "ωB97M-V in C-PCM": -174.2}, "energy_without_thermal_terms_by_ωB97M-V_kJ_per_mol": -220.7, "centre": "Zr6", "centre's_charge": 1.81, "centre's_neighbours": [{"atoms": "Zr6–O5", "group": "OH(Zr), which leaves", "length_ang": 2.167, "bond_order": 0.47, "charge": -0.83, "hydrogen_bonds_accepted": 0}, {"atoms": "Zr6–O7", "group": "OH", "length_ang": 2.065, "bond_order": 0.67, "charge": -0.86, "hydrogen_bonds_accepted": 1, "angle_from_the_leaving_atom": 96}, {"atoms": "Zr6–O8", "group": "OH₂", "length_ang": 2.326, "bond_order": 0.3, "charge": -0.74, "hydrogen_bonds_accepted": 0, "angle_from_the_leaving_atom": 80}, {"atoms": "Zr6–F9", "group": "F", "length_ang": 2.024, "bond_order": 0.62, "charge": -0.61, "hydrogen_bonds_accepted": 0, "angle_from_the_leaving_atom": 87}, {"atoms": "Zr6–F11", "group": "F", "length_ang": 2.015, "bond_order": 0.64, "charge": -0.6, "hydrogen_bonds_accepted": 0, "angle_from_the_leaving_atom": 167}, {"atoms": "Zr6–O13", "group": "OH", "length_ang": 2.021, "bond_order": 0.79, "charge": -0.85, "hydrogen_bonds_accepted": 1, "angle_from_the_leaving_atom": 90}]}, {"point": "saddle 2", "what": "Between the two ends of its descents, Zr6–F11 forms.", "unstable_mode_per_cm": "84i", "that_mode_mostly_changes": ["Zr6–F11"], "free_energy_at_25_C_kJ_per_mol": {"ωB97M-V": -83.9, "PBE0-D3(BJ)": -51.4, "r²SCAN-D4": -82.5, "LC-ωPBE-D3(BJ)": -74.8, "ωB97M-V in C-PCM": -149.5}, "energy_without_thermal_terms_by_ωB97M-V_kJ_per_mol": -181.6, "centre": "Zr6", "centre's_charge": 1.81, "centre's_neighbours": [{"atoms": "Zr6–O5", "group": "OH(Zr), which leaves", "length_ang": 2.181, "bond_order": 0.46, "charge": -0.85, "hydrogen_bonds_accepted": 0}, {"atoms": "Zr6–O3", "group": "OH₂", "length_ang": 2.353, "bond_order": 0.29, "charge": -0.76, "hydrogen_bonds_accepted": 0, "angle_from_the_leaving_atom": 114}, {"atoms": "Zr6–O7", "group": "OH", "length_ang": 2.064, "bond_order": 0.66, "charge": -0.86, "hydrogen_bonds_accepted": 1, "angle_from_the_leaving_atom": 87}, {"atoms": "Zr6–O8", "group": "OH", "length_ang": 2.053, "bond_order": 0.72, "charge": -0.82, "hydrogen_bonds_accepted": 1, "angle_from_the_leaving_atom": 82}, {"atoms": "Zr6–F9", "group": "F", "length_ang": 2.013, "bond_order": 0.65, "charge": -0.6, "hydrogen_bonds_accepted": 0, "angle_from_the_leaving_atom": 165}, {"atoms": "Zr6–F10", "group": "F", "length_ang": 2.012, "bond_order": 0.63, "charge": -0.61, "hydrogen_bonds_accepted": 0, "angle_from_the_leaving_atom": 90}, {"atoms": "Zr6–F11", "group": "F", "length_ang": 2.867, "bond_order": 0.09, "charge": -0.75, "hydrogen_bonds_accepted": 2, "angle_from_the_leaving_atom": 59}]}, {"point": "intermediate 2", "what": "an intermediate with the bond whole, and a new group other than water on the metal", "molecules": "Zr₂H₁₀O₈F₃⁻ + H₂O", "free_energy_at_25_C_kJ_per_mol": {"ωB97M-V": -154.0, "PBE0-D3(BJ)": -120.1, "r²SCAN-D4": -147.3, "LC-ωPBE-D3(BJ)": -146.3, "ωB97M-V in C-PCM": -214.0}, "energy_without_thermal_terms_by_ωB97M-V_kJ_per_mol": -247.6, "centre": "Zr6", "centre's_charge": 1.82, "centre's_neighbours": [{"atoms": "Zr6–O5", "group": "OH(Zr), which leaves", "length_ang": 2.18, "bond_order": 0.45, "charge": -0.83, "hydrogen_bonds_accepted": 0}, {"atoms": "Zr6–O7", "group": "OH", "length_ang": 2.106, "bond_order": 0.59, "charge": -0.88, "hydrogen_bonds_accepted": 1, "angle_from_the_leaving_atom": 92}, {"atoms": "Zr6–O8", "group": "OH", "length_ang": 2.078, "bond_order": 0.64, "charge": -0.87, "hydrogen_bonds_accepted": 1, "angle_from_the_leaving_atom": 85}, {"atoms": "Zr6–F9", "group": "F", "length_ang": 2.009, "bond_order": 0.65, "charge": -0.6, "hydrogen_bonds_accepted": 0, "angle_from_the_leaving_atom": 175}, {"atoms": "Zr6–F10", "group": "F", "length_ang": 2.029, "bond_order": 0.61, "charge": -0.62, "hydrogen_bonds_accepted": 0, "angle_from_the_leaving_atom": 86}, {"atoms": "Zr6–F11", "group": "F", "length_ang": 2.057, "bond_order": 0.55, "charge": -0.61, "hydrogen_bonds_accepted": 1, "angle_from_the_leaving_atom": 86}]}, {"point": "saddle 3", "what": "Between the two ends of its descents, Zr6–O5 breaks.", "unstable_mode_per_cm": "41i", "that_mode_mostly_changes": ["O5–Zr6"], "free_energy_at_25_C_kJ_per_mol": {"ωB97M-V": -96.7, "PBE0-D3(BJ)": -68.8, "r²SCAN-D4": -94.5, "LC-ωPBE-D3(BJ)": -86.6, "ωB97M-V in C-PCM": -143.6}, "energy_without_thermal_terms_by_ωB97M-V_kJ_per_mol": -190.6, "centre": "Zr6", "centre's_charge": 1.87, "centre's_neighbours": [{"atoms": "Zr6–O5", "group": "OH(Zr), which leaves", "length_ang": 3.231, "bond_order": 0.05, "charge": -0.85, "hydrogen_bonds_accepted": 1}, {"atoms": "Zr6–O7", "group": "OH", "length_ang": 2.046, "bond_order": 0.7, "charge": -0.85, "hydrogen_bonds_accepted": 1, "angle_from_the_leaving_atom": 76}, {"atoms": "Zr6–O8", "group": "OH", "length_ang": 1.972, "bond_order": 0.93, "charge": -0.83, "hydrogen_bonds_accepted": 0, "angle_from_the_leaving_atom": 169}, {"atoms": "Zr6–F9", "group": "F", "length_ang": 2.007, "bond_order": 0.63, "charge": -0.59, "hydrogen_bonds_accepted": 1, "angle_from_the_leaving_atom": 61}, {"atoms": "Zr6–F10", "group": "F", "length_ang": 2.023, "bond_order": 0.59, "charge": -0.6, "hydrogen_bonds_accepted": 1, "angle_from_the_leaving_atom": 88}, {"atoms": "Zr6–F11", "group": "F", "length_ang": 2.046, "bond_order": 0.55, "charge": -0.59, "hydrogen_bonds_accepted": 1, "angle_from_the_leaving_atom": 76}]}, {"point": "the products' complex", "molecules": "ZrH₈O₆ + ZrH₄O₃F₃⁻", "free_energy_at_25_C_kJ_per_mol": {"ωB97M-V": -135.8, "PBE0-D3(BJ)": -103.2, "r²SCAN-D4": -131.8, "LC-ωPBE-D3(BJ)": -126.7, "ωB97M-V in C-PCM": -200.6}, "energy_without_thermal_terms_by_ωB97M-V_kJ_per_mol": -219.9, "centre": "Zr6", "centre's_charge": 1.8, "centre's_neighbours": [{"atoms": "Zr6–O5", "group": "OH₂(Zr), which leaves", "length_ang": 4.145, "bond_order": 0, "charge": -0.73, "hydrogen_bonds_accepted": 0}, {"atoms": "Zr6–O7", "group": "OH", "length_ang": 2.012, "bond_order": 0.83, "charge": -0.88, "hydrogen_bonds_accepted": 0}, {"atoms": "Zr6–O8", "group": "OH", "length_ang": 2.086, "bond_order": 0.62, "charge": -0.87, "hydrogen_bonds_accepted": 1}, {"atoms": "Zr6–F9", "group": "F", "length_ang": 2.065, "bond_order": 0.52, "charge": -0.6, "hydrogen_bonds_accepted": 1}, {"atoms": "Zr6–F10", "group": "F", "length_ang": 2.027, "bond_order": 0.6, "charge": -0.62, "hydrogen_bonds_accepted": 0}, {"atoms": "Zr6–F11", "group": "F", "length_ang": 2.012, "bond_order": 0.64, "charge": -0.61, "hydrogen_bonds_accepted": 0}, {"atoms": "Zr6–O12", "group": "OH₂", "length_ang": 2.283, "bond_order": 0.34, "charge": -0.75, "hydrogen_bonds_accepted": 0}]}], "barrier": {"at_25_C_kJ_per_mol": {"ωB97M-V": 57.3, "PBE0-D3(BJ)": 51.3, "r²SCAN-D4": 52.7, "LC-ωPBE-D3(BJ)": 59.6, "ωB97M-V in C-PCM": 70.4}, "range_over_the_methods_kJ_per_mol": 19.1, "that_range_as_percent_of_ωB97M-V's_barrier": 33, "by_ωB97M-V_it_runs": "from intermediate 2 to saddle 3", "its_parts_by_ωB97M-V_kJ_per_mol": {"energy_in_a_vacuum": 46.7, "the_continuum": 10.2, "zero_point_energy": 0.1, "thermal_enthalpy": -0.7, "minus_T_times_entropy": 0.9}, "the_same_rise_by_the_structures'_B3LYP-D4_kJ_per_mol": 58.2}, "rates": [{"celsius": 25, "barrier_by_ωB97M-V_kJ_per_mol": 57.3, "log10_of_the_rate_per_second_with_1_mol_per_L_of_etchant": {"ωB97M-V": 2.8, "PBE0-D3(BJ)": 3.8, "r²SCAN-D4": 3.6, "LC-ωPBE-D3(BJ)": 2.3, "ωB97M-V in C-PCM": 0.5}}, {"celsius": 80, "barrier_by_ωB97M-V_kJ_per_mol": 57.5, "log10_of_the_rate_per_second_with_1_mol_per_L_of_etchant": {"ωB97M-V": 4.4, "PBE0-D3(BJ)": 5.3, "r²SCAN-D4": 5.0, "LC-ωPBE-D3(BJ)": 4.0, "ωB97M-V in C-PCM": 2.4}}], "another_path": {"mechanism": "binding first: the metal takes a new group, beside its waters or in place of one, and the bond breaks afterwards", "points": ["the reactants' complex", {"point": "saddle 4", "what": "Between the two ends of its descents, Zr6–F10 forms.", "unstable_mode_per_cm": "92i", "that_mode_mostly_changes": ["Zr6–F10"], "free_energy_at_25_C_kJ_per_mol": {"ωB97M-V": -31.4, "PBE0-D3(BJ)": -14.7, "r²SCAN-D4": -38.8, "LC-ωPBE-D3(BJ)": -25.8, "ωB97M-V in C-PCM": -79.7}, "energy_without_thermal_terms_by_ωB97M-V_kJ_per_mol": -126.8, "centre": "Zr6", "centre's_charge": 1.78, "centre's_neighbours": [{"atoms": "Zr6–O5", "group": "O(Zr), which leaves", "length_ang": 1.966, "bond_order": 0.9, "charge": -0.86, "hydrogen_bonds_accepted": 0}, {"atoms": "Zr6–O7", "group": "OH", "length_ang": 2.018, "bond_order": 0.82, "charge": -0.88, "hydrogen_bonds_accepted": 0, "angle_from_the_leaving_atom": 117}, {"atoms": "Zr6–O8", "group": "OH₂", "length_ang": 2.322, "bond_order": 0.29, "charge": -0.72, "hydrogen_bonds_accepted": 1, "angle_from_the_leaving_atom": 82}, {"atoms": "Zr6–F9", "group": "F", "length_ang": 2.005, "bond_order": 0.66, "charge": -0.59, "hydrogen_bonds_accepted": 0, "angle_from_the_leaving_atom": 99}, {"atoms": "Zr6–F10", "group": "F", "length_ang": 3.066, "bond_order": 0.07, "charge": -0.7, "hydrogen_bonds_accepted": 2, "angle_from_the_leaving_atom": 75}, {"atoms": "Zr6–O13", "group": "OH", "length_ang": 2.02, "bond_order": 0.79, "charge": -0.93, "hydrogen_bonds_accepted": 0, "angle_from_the_leaving_atom": 125}]}, {"point": "intermediate 3", "what": "an intermediate with the bond whole, and a new group other than water on the metal", "molecules": "Zr₂H₁₀O₈F₂ + F⁻ + H₂O", "free_energy_at_25_C_kJ_per_mol": {"ωB97M-V": -100.1, "PBE0-D3(BJ)": -81.6, "r²SCAN-D4": -103.0, "LC-ωPBE-D3(BJ)": -93.3, "ωB97M-V in C-PCM": -153.5}, "energy_without_thermal_terms_by_ωB97M-V_kJ_per_mol": -197.2, "centre": "Zr6", "centre's_charge": 1.76, "centre's_neighbours": [{"atoms": "Zr6–O5", "group": "O(Zr), which leaves", "length_ang": 1.989, "bond_order": 0.84, "charge": -0.85, "hydrogen_bonds_accepted": 0}, {"atoms": "Zr6–O7", "group": "OH", "length_ang": 2.013, "bond_order": 0.83, "charge": -0.88, "hydrogen_bonds_accepted": 0, "angle_from_the_leaving_atom": 100}, {"atoms": "Zr6–O8", "group": "OH₂", "length_ang": 2.325, "bond_order": 0.3, "charge": -0.74, "hydrogen_bonds_accepted": 0, "angle_from_the_leaving_atom": 85}, {"atoms": "Zr6–F9", "group": "F", "length_ang": 2.002, "bond_order": 0.65, "charge": -0.6, "hydrogen_bonds_accepted": 0, "angle_from_the_leaving_atom": 98}, {"atoms": "Zr6–F11", "group": "F", "length_ang": 2.04, "bond_order": 0.58, "charge": -0.63, "hydrogen_bonds_accepted": 0, "angle_from_the_leaving_atom": 161}, {"atoms": "Zr6–O13", "group": "OH₂", "length_ang": 2.27, "bond_order": 0.35, "charge": -0.74, "hydrogen_bonds_accepted": 0, "angle_from_the_leaving_atom": 85}]}, {"point": "saddle 5", "what": "Between the two ends of its descents, Zr6–F10 forms.", "unstable_mode_per_cm": "126i", "that_mode_mostly_changes": ["Zr6–F10"], "free_energy_at_25_C_kJ_per_mol": {"ωB97M-V": -78.8, "PBE0-D3(BJ)": -46.0, "r²SCAN-D4": -78.4, "LC-ωPBE-D3(BJ)": -65.9, "ωB97M-V in C-PCM": -142.0}, "energy_without_thermal_terms_by_ωB97M-V_kJ_per_mol": -173.8, "centre": "Zr6", "centre's_charge": 1.76, "centre's_neighbours": [{"atoms": "Zr6–O5", "group": "O(Zr), which leaves", "length_ang": 1.943, "bond_order": 1.01, "charge": -0.83, "hydrogen_bonds_accepted": 0}, {"atoms": "Zr6–O7", "group": "OH₂", "length_ang": 2.356, "bond_order": 0.28, "charge": -0.76, "hydrogen_bonds_accepted": 0, "angle_from_the_leaving_atom": 127}, {"atoms": "Zr6–O8", "group": "OH", "length_ang": 2.066, "bond_order": 0.66, "charge": -0.87, "hydrogen_bonds_accepted": 1, "angle_from_the_leaving_atom": 93}, {"atoms": "Zr6–F9", "group": "F", "length_ang": 2.019, "bond_order": 0.62, "charge": -0.61, "hydrogen_bonds_accepted": 0, "angle_from_the_leaving_atom": 99}, {"atoms": "Zr6–F10", "group": "F", "length_ang": 2.881, "bond_order": 0.1, "charge": -0.7, "hydrogen_bonds_accepted": 2, "angle_from_the_leaving_atom": 73}, {"atoms": "Zr6–F11", "group": "F", "length_ang": 2.0, "bond_order": 0.67, "charge": -0.59, "hydrogen_bonds_accepted": 0, "angle_from_the_leaving_atom": 91}, {"atoms": "Zr6–O12", "group": "OH₂", "length_ang": 2.437, "bond_order": 0.23, "charge": -0.72, "hydrogen_bonds_accepted": 0, "angle_from_the_leaving_atom": 164}]}, {"point": "intermediate 4", "what": "an intermediate with the bond whole, and a new group other than water on the metal", "molecules": "Zr₂H₁₀O₈F₃⁻ + H₂O", "free_energy_at_25_C_kJ_per_mol": {"ωB97M-V": -145.0, "PBE0-D3(BJ)": -110.8, "r²SCAN-D4": -139.8, "LC-ωPBE-D3(BJ)": -131.8, "ωB97M-V in C-PCM": -203.6}, "energy_without_thermal_terms_by_ωB97M-V_kJ_per_mol": -239.7, "centre": "Zr6", "centre's_charge": 1.76, "centre's_neighbours": [{"atoms": "Zr6–O5", "group": "O(Zr), which leaves", "length_ang": 1.942, "bond_order": 1.0, "charge": -0.83, "hydrogen_bonds_accepted": 0}, {"atoms": "Zr6–O7", "group": "OH₂", "length_ang": 2.4, "bond_order": 0.24, "charge": -0.72, "hydrogen_bonds_accepted": 0, "angle_from_the_leaving_atom": 176}, {"atoms": "Zr6–O8", "group": "OH", "length_ang": 2.088, "bond_order": 0.63, "charge": -0.88, "hydrogen_bonds_accepted": 1, "angle_from_the_leaving_atom": 92}, {"atoms": "Zr6–F9", "group": "F", "length_ang": 2.06, "bond_order": 0.54, "charge": -0.62, "hydrogen_bonds_accepted": 1, "angle_from_the_leaving_atom": 95}, {"atoms": "Zr6–F10", "group": "F", "length_ang": 2.071, "bond_order": 0.5, "charge": -0.62, "hydrogen_bonds_accepted": 1, "angle_from_the_leaving_atom": 98}, {"atoms": "Zr6–F11", "group": "F", "length_ang": 2.015, "bond_order": 0.63, "charge": -0.61, "hydrogen_bonds_accepted": 0, "angle_from_the_leaving_atom": 103}]}, {"point": "saddle 6", "what": "Between the two ends of its descents, H20 moves from O12 to O13 and H21 moves from O13 to O5.", "unstable_mode_per_cm": "436i", "that_mode_mostly_changes": ["O13–H21", "O5–H21", "O13–H20"], "free_energy_at_25_C_kJ_per_mol": {"ωB97M-V": -106.4, "PBE0-D3(BJ)": -83.3, "r²SCAN-D4": -114.6, "LC-ωPBE-D3(BJ)": -103.7, "ωB97M-V in C-PCM": -168.0}, "energy_without_thermal_terms_by_ωB97M-V_kJ_per_mol": -195.5, "centre": "Zr6", "centre's_charge": 1.83, "centre's_neighbours": [{"atoms": "Zr6–O5", "group": "OH(Zr), which leaves", "length_ang": 2.09, "bond_order": 0.6, "charge": -0.86, "hydrogen_bonds_accepted": 0}, {"atoms": "Zr6–O7", "group": "OH₂", "length_ang": 2.282, "bond_order": 0.33, "charge": -0.74, "hydrogen_bonds_accepted": 0, "angle_from_the_leaving_atom": 87}, {"atoms": "Zr6–O8", "group": "OH", "length_ang": 2.08, "bond_order": 0.64, "charge": -0.87, "hydrogen_bonds_accepted": 1, "angle_from_the_leaving_atom": 88}, {"atoms": "Zr6–F9", "group": "F", "length_ang": 1.993, "bond_order": 0.68, "charge": -0.58, "hydrogen_bonds_accepted": 0, "angle_from_the_leaving_atom": 94}, {"atoms": "Zr6–F10", "group": "F", "length_ang": 2.026, "bond_order": 0.61, "charge": -0.62, "hydrogen_bonds_accepted": 0, "angle_from_the_leaving_atom": 93}, {"atoms": "Zr6–F11", "group": "F", "length_ang": 2.028, "bond_order": 0.61, "charge": -0.62, "hydrogen_bonds_accepted": 0, "angle_from_the_leaving_atom": 172}], "other_changing_bonds": [{"atoms": "O5–H21", "length_ang": 1.108, "bond_order": 0.52}, {"atoms": "O12–H20", "length_ang": 1.083, "bond_order": 0.56}, {"atoms": "O13–H20", "length_ang": 1.394, "bond_order": 0.28}, {"atoms": "O13–H21", "length_ang": 1.359, "bond_order": 0.31}]}, "intermediate 2", "saddle 3", "the products' complex"], "barrier_at_25_C_kJ_per_mol": {"ωB97M-V": 57.3, "PBE0-D3(BJ)": 51.3, "r²SCAN-D4": 52.7, "LC-ωPBE-D3(BJ)": 59.6, "ωB97M-V in C-PCM": 70.4}}, "net_reaction": {"about": "That bond's reaction with the neutral reagent, between separate molecules in the continuum with no explicit water, each at 1 mol/L but for water, which is pure. Against eight measured equilibria, ωB97M-V's net reactions are 28 kJ/mol (109%) too favourable for the four in which HF replaces a borate's OH, and 6 (47%) off on average for the rest. Against the NBS tables (Wagman et al., J. Phys. Chem. Ref. Data 11, Suppl. 2, 1982), ωB97M-V in SMD hydrates a lone HF 14 kJ/mol (43%) too weakly, and a water 4 kJ/mol (16%) too strongly, which by itself makes the side with HF too high.", "smiles": "F + [OH][Zr]([OH])([OH])[O][Zr]([OH])([OH])[F] >> [OH][Zr]([OH])([F])[F] + [OH][Zr]([OH])([OH])[OH]", "free_energy_at_25_C_kJ_per_mol": {"ωB97M-V": -47.7, "PBE0-D3(BJ)": -43.3, "r²SCAN-D4": -46.4, "LC-ωPBE-D3(BJ)": -50.5, "CCSD(T)": -36.4, "ωB97M-V in C-PCM": -47.3}, "energy_without_thermal_terms_by_ωB97M-V_kJ_per_mol": -23.4}, "other_saddles_or_held_points": {"about": "These are the structures' own B3LYP-D4 energies, with no thermal terms, above the reactants' complex. None is on the paths above.", "list": [{"between": ["the products' complex", "an intermediate with the bond whole, and a new group other than water on the metal"], "is_a_saddle": true, "energy_kJ_per_mol": -16.3, "changing_bonds_ang": ["O–Zr 3.15"]}, {"between": ["intermediate 2", "an intermediate with the bond whole, and a new group other than water on the metal"], "is_a_saddle": true, "energy_kJ_per_mol": -16.2, "changing_bonds_ang": ["O–H 1.25", "O–H 1.18", "O–H 1.09", "O–H 1.37"]}, {"between": ["the products' complex", "intermediate 1"], "is_a_saddle": true, "energy_kJ_per_mol": 3.4, "changing_bonds_ang": ["O–Zr 3.04"]}, {"between": ["intermediate 3", "intermediate 1"], "is_a_saddle": true, "energy_kJ_per_mol": 11.9, "changing_bonds_ang": ["O–H 1.24", "F–H 1.39", "O–H 1.05", "O–H 1.20"]}]}, "starts_in_the_search": 9559, "series": ["M(OH)₂F–OM(OH)₃, in which what changes is the element M", "Zr(OH)₂F–OZr(OH)₃ with each etchant"], "structures_ang": {"the separate cluster": ["O -1.577 0.491 2.424", "Zr -0.079 -0.355 1.436", "O 1.293 -1.060 2.689", "O -0.789 -1.814 0.250", "O 0.765 0.871 0.144", "Zr 0.902 0.878 -1.814", "O 0.006 -0.820 -2.263", "O -0.091 2.435 -2.547", "F 2.786 0.893 -2.419", "H -2.021 1.339 2.286", "H 1.178 -1.273 3.626", "H -0.999 -2.724 0.506", "H -0.352 -1.340 -1.506", "H -1.022 2.478 -2.811"], "the reactants' complex": ["O 1.990 1.685 2.650", "Zr 1.644 0.738 0.911", "O 3.180 -0.562 1.022", "O 2.394 2.071 -0.381", "O 0.832 -0.506 -0.771", "Zr -0.950 -1.596 -0.976", "O -1.459 -3.009 -2.266", "O -1.230 -0.063 -2.564", "F -0.187 -2.785 0.487", "F -2.005 0.457 2.074", "F -1.081 2.201 -1.731", "O 0.275 -0.637 2.134", "O -2.544 -1.062 0.025", "O -0.333 1.829 0.658", "H 1.736 1.435 3.548", "H 3.343 -1.303 0.423", "H 1.930 2.743 -0.900", "H -0.941 -3.314 -3.026", "H -1.178 0.944 -2.238", "H -2.010 -0.151 -3.134", "H 0.184 -1.535 1.751", "H -0.667 -0.272 2.209", "H -2.438 -0.471 0.823", "H 1.249 -0.234 -1.604", "H -1.083 1.408 1.166", "H -0.651 1.989 -0.289"], "saddle 1": ["O 2.162 1.722 2.609", "Zr 1.715 0.743 0.913", "O 3.119 -0.694 1.032", "O 2.545 1.965 -0.436", "O 0.700 -0.460 -0.678", "Zr -1.069 -1.624 -0.841", "O -1.042 -2.962 -2.278", "O -1.604 0.089 -2.121", "F -0.244 -2.713 0.655", "F -1.960 0.244 1.323", "F -0.741 2.320 -1.845", "O 0.276 -0.515 2.203", "O -2.928 -1.727 -0.133", "O -0.197 1.963 0.615", "H 1.863 1.587 3.518", "H 3.177 -1.477 0.467", "H 2.131 2.623 -1.011", "H -0.360 -3.096 -2.953", "H -1.230 1.082 -2.019", "H -2.504 0.137 -2.479", "H 0.291 -1.447 1.898", "H -0.677 -0.233 2.010", "H -3.032 -1.032 0.551", "H 0.969 -0.082 -1.532", "H -0.989 1.413 0.889", "H -0.370 2.174 -0.357"], "intermediate 1": ["O 2.504 -0.252 -0.723", "Zr 1.158 -1.516 0.046", "O 2.027 -2.110 1.766", "O 1.506 -3.210 -0.964", "O 0.233 0.232 0.982", "Zr -0.024 2.238 0.203", "O -0.125 1.670 -1.779", "O -2.242 1.535 0.221", "F -0.433 2.794 2.107", "F -2.589 -0.911 -0.384", "F -0.652 4.081 -0.314", "O -0.294 -0.936 -1.671", "O 1.982 2.473 0.170", "O -0.880 -2.320 0.824", "H 2.492 0.699 -0.493", "H 2.173 -1.575 2.558", "H 1.099 -3.710 -1.681", "H -0.766 2.015 -2.416", "H -2.749 1.717 1.026", "H -2.408 0.561 -0.008", "H -0.182 0.051 -1.834", "H -1.231 -0.990 -1.347", "H 2.535 2.561 0.960", "H -0.430 -0.006 1.648", "H -1.662 -1.824 0.413", "H -1.042 -3.266 0.691"], "saddle 2": ["O -0.997 -0.815 2.149", "Zr -0.415 1.341 1.642", "O 0.835 -0.658 -3.575", "O 0.145 1.383 3.578", "O -0.727 0.532 -0.328", "Zr -0.282 -1.201 -1.577", "O 1.660 -1.084 -0.887", "O -1.168 -2.179 -0.004", "F -0.111 -3.051 -2.351", "F -1.874 -0.766 -2.727", "F 0.306 1.459 -2.471", "O -2.302 2.007 1.860", "O 1.663 0.392 1.249", "O 0.383 3.070 0.979", "H -0.467 -1.271 2.820", "H 0.729 0.334 -3.375", "H 0.414 0.684 4.189", "H -1.076 -1.442 1.350", "H -1.235 -3.144 0.024", "H 1.731 -0.204 0.432", "H -0.425 1.198 -1.003", "H -2.973 2.087 1.169", "H 2.098 -0.074 1.979", "H 0.341 -0.837 -4.390", "H 2.444 -0.977 -1.443", "H 1.302 3.214 0.713"], "intermediate 2": ["O 1.206 0.316 -3.266", "Zr 0.296 -0.516 -1.690", "O 0.599 -2.439 -2.149", "O -1.679 -0.418 -2.202", "O -0.171 -0.990 0.381", "Zr -0.001 -0.085 2.358", "O -0.367 1.837 1.580", "O 2.008 0.152 1.884", "F 0.160 0.599 4.240", "F 0.163 -1.980 3.067", "F -2.048 -0.258 2.460", "O -3.318 0.204 -0.001", "O -0.032 1.615 -0.940", "O 2.326 -0.278 -0.642", "H 1.896 0.976 -3.409", "H 0.382 -3.247 -1.664", "H -2.116 -1.183 -2.604", "H -1.225 2.257 1.739", "H 2.542 0.885 2.225", "H -2.829 0.017 0.825", "H -0.753 -1.766 0.395", "H -2.698 -0.018 -0.733", "H -0.169 1.764 0.067", "H 0.593 2.288 -1.247", "H 2.954 0.349 -1.029", "H 2.280 -0.080 0.357"], "saddle 3": ["O -1.050 -0.288 1.554", "Zr -1.801 -0.933 -0.543", "O -2.436 -1.361 -2.421", "O -1.684 1.371 -0.934", "O 0.172 -0.728 -1.109", "Zr 2.259 1.388 0.157", "O 1.435 0.479 1.794", "O 3.454 2.888 0.616", "F 2.120 1.229 -1.838", "F 3.645 -0.084 0.119", "F 0.500 2.428 0.065", "O 2.122 -2.425 -0.284", "O -1.680 -2.829 0.146", "O -3.635 -0.401 0.169", "H -1.604 0.324 2.061", "H -3.369 -1.361 -2.677", "H -0.878 1.818 -0.571", "H -0.095 0.020 1.667", "H 3.763 3.147 1.497", "H -2.443 1.900 -0.644", "H 0.565 -0.095 -1.727", "H 1.373 -1.851 -0.592", "H -1.424 -3.079 1.044", "H 2.820 -1.772 -0.093", "H 1.916 -0.244 2.224", "H -4.045 0.460 0.320"], "the products' complex": ["O 0.770 1.171 1.129", "Zr -1.051 2.092 0.075", "O -0.199 1.104 -1.575", "O -0.045 3.822 -0.183", "O -1.908 -0.070 0.284", "Zr 1.326 -2.590 -0.327", "O 2.016 -3.717 1.189", "O 2.175 -0.739 0.128", "F -0.292 -2.032 0.828", "F 0.229 -4.019 -1.256", "F 2.885 -2.990 -1.535", "O 0.294 -1.361 -1.951", "O -2.770 2.651 -0.821", "O -1.690 2.320 1.992", "H 1.331 0.413 0.737", "H 0.449 1.616 -2.081", "H 0.854 4.010 0.121", "H 0.750 1.048 2.089", "H 2.844 -0.340 -0.446", "H -1.291 -0.820 0.498", "H -2.644 -0.141 0.910", "H 0.084 -0.361 -1.807", "H -3.592 2.901 -0.378", "H -0.464 -1.752 -2.410", "H 1.607 -3.939 2.036", "H -1.666 1.725 2.752"], "saddle 4": ["O -3.086 1.231 0.949", "Zr -1.257 1.270 0.067", "O -1.375 3.167 -0.563", "O -2.066 0.282 -1.700", "O 0.543 0.735 -0.629", "Zr 1.858 -0.626 -1.161", "O 3.749 -0.353 -0.515", "O 1.466 -1.379 1.000", "F 2.307 0.073 -2.986", "F -0.658 -1.294 -2.782", "F 1.686 0.399 2.685", "O -1.225 -0.945 0.972", "O 1.411 -2.530 -1.668", "O -0.278 1.693 2.012", "H -3.605 0.574 1.430", "H -0.692 3.643 -1.056", "H -2.992 0.002 -1.728", "H 3.952 -0.221 0.422", "H 1.615 -0.673 1.741", "H -1.445 -0.457 -2.212", "H -1.761 -1.593 0.489", "H -0.305 -1.301 0.985", "H 0.553 -2.474 -2.141", "H 1.888 -2.205 1.281", "H -0.845 1.826 2.787", "H 0.562 1.157 2.322"], "intermediate 3": ["O 0.650 2.581 2.048", "Zr 1.450 1.288 0.721", "O 2.402 -0.248 -0.736", "O 2.962 2.487 0.137", "O -0.128 0.992 -0.408", "Zr -2.040 0.615 -0.804", "O -2.263 1.712 -2.477", "O -1.920 -0.798 1.038", "F -2.867 1.919 0.470", "F 0.923 -2.228 -1.251", "F -3.790 -0.400 -1.069", "O 0.254 -2.235 1.311", "O -1.238 -1.184 -1.932", "O 1.868 -0.179 2.100", "H -0.235 2.554 2.436", "H 3.298 -0.563 -0.543", "H 3.250 2.609 -0.779", "H -1.583 2.251 -2.903", "H -2.687 -1.364 1.211", "H -1.099 -1.377 1.162", "H 0.874 -1.548 1.667", "H 0.526 -2.332 0.363", "H -1.857 -1.892 -2.164", "H -0.355 -1.626 -1.671", "H 1.847 -1.063 -0.967", "H 1.759 0.029 3.039"], "saddle 5": ["O 3.128 -2.287 0.959", "Zr 2.261 -0.535 0.362", "O 3.664 -0.012 -1.015", "O 2.888 0.590 1.939", "O 0.827 0.732 -0.306", "Zr -1.005 1.380 -0.315", "O -2.855 0.384 -1.381", "O -1.608 0.059 1.155", "F -0.982 2.349 -2.087", "F -0.918 -0.938 -2.023", "F -0.505 2.962 0.803", "O -3.040 2.643 0.137", "O 1.216 -1.912 -1.188", "O 0.517 -1.331 1.718", "H 2.813 -3.191 1.085", "H 4.496 -0.489 -1.138", "H 2.583 1.494 2.101", "H -2.267 -0.313 -1.816", "H -2.490 -0.321 1.260", "H -3.882 2.163 0.195", "H -3.234 0.915 -2.099", "H -3.008 3.220 0.917", "H 0.326 -1.557 -1.532", "H 1.093 -2.847 -0.970", "H 0.347 -2.284 1.696", "H -0.366 -0.873 1.542"], "intermediate 4": ["O 2.661 -2.251 1.138", "Zr 1.810 -0.438 0.774", "O 2.959 0.183 -0.803", "O 2.735 0.511 2.305", "O 0.377 0.940 0.378", "Zr -1.486 1.134 -0.132", "O -3.798 1.220 -0.770", "O -2.109 -0.048 1.473", "F -1.096 2.144 -1.885", "F -1.644 -0.534 -1.349", "F -2.004 2.874 0.743", "O 1.481 1.460 -2.799", "O 0.630 -1.750 -0.822", "O 0.113 -1.244 2.144", "H 2.385 -3.173 1.067", "H 3.657 -0.364 -1.191", "H 2.603 1.445 2.517", "H -4.082 0.764 -1.579", "H -2.957 -0.506 1.543", "H 1.968 1.009 -2.069", "H -4.251 2.079 -0.777", "H 0.603 1.683 -2.434", "H -0.254 -1.391 -1.084", "H 0.486 -2.676 -0.575", "H 0.017 -2.203 2.248", "H -0.805 -0.869 1.940"], "saddle 6": ["O 1.624 0.763 -1.632", "Zr 1.315 -0.756 -0.265", "O 2.417 -2.199 -1.124", "O -0.397 -1.311 -1.733", "O -0.279 0.212 0.778", "Zr -1.633 1.719 0.263", "O 0.048 2.675 -0.949", "O -2.040 0.650 -1.474", "F -3.091 0.989 1.408", "F -0.957 2.973 1.704", "F -2.791 3.224 -0.449", "O 0.460 -2.471 0.943", "O -0.811 -1.267 2.664", "O 2.676 -0.166 1.095", "H 1.533 0.604 -2.583", "H 2.332 -3.148 -1.279", "H -1.108 -0.581 -1.701", "H 0.725 1.979 -1.264", "H -2.442 1.017 -2.273", "H -0.080 -2.075 1.795", "H -0.555 -0.359 1.686", "H 1.074 -3.157 1.244", "H 0.551 3.388 -0.526", "H -0.250 -1.046 3.422", "H -0.850 -2.147 -1.541", "H 2.528 0.490 1.790"]}, "run_times": ["search by a learned potential (OrbMol-v2) plus a model of solvation (26 atoms): 785 s on 32 vCPUs (AMD EPYC).", "convergence of saddles, with the descents to their ends, by B3LYP-D4 in C-PCM water, in PySCF, 16 runs (26 atoms): 629 to 1,302 s each on 16 vCPUs (AMD EPYC, Intel Xeon).", "relaxation of the lowest candidates by B3LYP-D4 in C-PCM water, in PySCF, 9 runs (26 atoms): 264 to 979 s each on 16 vCPUs (AMD EPYC, Intel Xeon).", "search by a learned potential (OrbMol-v2) plus a model of solvation, 5 runs (12 to 26 atoms): 132 to 2,570 s each on 16 vCPUs (AMD EPYC).", "vibrations by B3LYP-D4 in C-PCM water, in PySCF, 15 runs (26 atoms): 639 to 1,138 s each on 32 vCPUs (AMD EPYC, Intel Xeon).", "def2-TZVPD single points in PySCF, in four functionals in SMD water, and in ωB97M-V also in C-PCM and a vacuum, 25 runs (26 atoms): 737 to 1,518 s each on 8 vCPUs (AMD EPYC, Intel Xeon).", "relaxation of the lowest candidates by B3LYP-D4 in C-PCM water, in PySCF (14 atoms): 318 s on 8 vCPUs (AMD EPYC).", "vibrations by B3LYP-D4 in C-PCM water, in PySCF (14 atoms): 201 s on 16 vCPUs (AMD EPYC).", "relaxation of the lowest candidates by B3LYP-D4 in C-PCM water, in PySCF, 7 runs (2 to 12 atoms): 12 to 284 s each on 4 vCPUs (AMD EPYC, Intel Xeon).", "vibrations by B3LYP-D4 in C-PCM water, in PySCF, 6 runs (2 to 12 atoms): 7 to 189 s each on 4 vCPUs (AMD EPYC, Intel Xeon).", "def2-TZVPD single points in PySCF, in four functionals in SMD water, and in ωB97M-V also in C-PCM and a vacuum, 6 runs (2 to 14 atoms): 11 to 494 s each on 4 vCPUs (AMD EPYC, Intel Xeon).", "search by a learned potential (OrbMol-v2) plus a model of solvation, 3 runs (2 to 9 atoms): 11 to 228 s each on 4 vCPUs (AMD EPYC)."]}